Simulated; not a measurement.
{"formula": "LaMgAuGa2", "space_group": "Imm2", "property": "plasma frequency and Fermi velocity", "method": {"name": "r²SCAN", "program": "The DFT code and BoltzTraP2 26.3.1", "known_error": "In our tests on 28 metals, its plasma frequencies missed the measured ones by 13% in the median and were mostly too high, most of all in the magnets Fe and FeSn, at 1.7 and 2.6 times the measured."}, "notes": ["BoltzTraP2 interpolated the bands from 322 irreducible k-points. The sums over the Fermi surface are at 300 K, without spin–orbit coupling. The plasma frequency is Drude's, unscreened. All electrons are taken to have one mean free path λ, which isn't calculated. Correlations that make electrons heavier are left out."], "structure": {"cell": {"a": 4.268, "b": 4.392, "c": 11.463}, "sites": [["La", "2a", 0, 0, 0], ["Mg", "2b", 0, 0.5, 0.2573], ["Au", "2a", 0, 0, 0.6209], ["Ga", "2a", 0, 0, 0.3975], ["Ga", "2b", 0, 0.5, 0.7571]], "relaxed_in": "r²SCAN", "starting_structure": "a calculated one from the Alexandria database"}, "values": {"plasma_frequency_eV": 4.47, "rms_fermi_velocity_1e5_m_per_s": 6.39, "resistivity_times_mean_free_path_1e-16_ohm_m2": 16.4, "lowest_plasma_frequency_eV": 4.16, "highest_plasma_frequency_eV": 4.7, "resistivity_times_mean_free_path_along_best_axis_1e-16_ohm_m2": 14.2, "resistivity_times_mean_free_path_along_worst_axis_1e-16_ohm_m2": 19.8}, "ground_state": {"method": "r²SCAN", "program": "dft", "energy_above_hull_meV_per_atom": 40, "magnetic_order": "none"}, "notes_on_the_results": {"notes": ["The plasma frequency is 4.70 eV along a, 4.52 along b and 4.16 along c, with a root mean square of 4.47. On their own k-mesh, these sums have 0.40 states per eV and atom at the Fermi level.", "The resistivity times λ is 14.2 × 10⁻¹⁶ Ω m² along a, 16.2 along b and 19.8 along c, with a harmonic mean of 16.4."]}, "run_times": {"this_property": ["r²SCAN single point with band energies, 3 runs (5 atoms, 400 k-points): from 18 s (bands at 143 k-points) to 30 s (bands at 322 k-points) on 4 vCPUs (AMD EPYC), summing to 77 s.", "BoltzTraP2, band interpolation and Boltzmann transport, 2 runs (5 atoms, 3 bands): 7 s (322 irreducible k-points) and 8 s (143 irreducible k-points) on 4 vCPUs.", "Together these used 6.1 vCPU-minutes."]}}